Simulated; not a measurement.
{"formula": "Sr2PdO3", "space_group": "Immm", "property": "effective masses", "method": {"name": "r²SCAN without spin–orbit coupling or phonons, as the bare bands' conductivity masses, averaged over each edge's carriers at 300 K", "program": "The DFT code and BoltzTraP2 26.3.1"}, "notes": ["A carrier's mass is the harmonic mean over directions.", "The distance to the next band is the least at one k-point, among the states within 0.1 eV of the edge.", "Values are capped at 50 mₑ. A heavier mass is only rough, and the interpolation's noise can make it far too light.", "Coordinates of k are in the reciprocal axes of the conventional cell."], "caution": "Some of these results are doubtful; see the notes after them.", "structure": {"cell": {"a": 3.534, "b": 4, "c": 12.796}, "sites": [["Sr", "4i", 0, 0, 0.353], ["Pd", "2a", 0, 0, 0], ["O", "2d", 0.5, 0, 0.5], ["O", "4i", 0, 0, 0.1602]], "relaxed_in": "r²SCAN", "starting_structure": "a measured one from the Crystallography Open Database"}, "values": {"electron_mass_mₑ": 0.52, "electron_masses_by_direction_mₑ": {"along b": 0.18, "along a": 6.2, "along c": 13}, "electron_density_of_states_mass_mₑ": 2.1, "effective_density_of_conduction_states_at_300_K_per_cm3": 7.4e+19, "conduction_bottom_at": "Γ", "distance_to_the_next_conduction_band_eV": 2.88, "hole_mass_mₑ": 1.8, "hole_masses_by_direction_mₑ": {"along b": 0.65, "along a": 6.2, "along c": "over 50"}, "hole_density_of_states_mass_mₑ": 6.4, "effective_density_of_valence_states_at_300_K_per_cm3": 4.1e+20, "valence_top_at": "zone-boundary point k = (0, 0.5, 0.5)", "distance_to_the_next_valence_band_eV": 0.05}, "ground_state": {"method": "r²SCAN", "program": "dft", "energy_above_hull_meV_per_atom": 0, "magnetic_order": "none"}, "notes_on_the_results": {"notes": ["Holes, whose edge lies at the zone-boundary point k = (0, 0.5, 0.5): 0.65 mₑ along b, 6.25 along a and 270 along c, with a harmonic mean of 1.75. Their density-of-states mass, with all bands and valleys, is 6.42 mₑ. At the edge's own wavevector, the next band lies 0.38 eV lower. Among the states within 0.1 eV of the edge, that vertical distance falls to about 0.05 eV.", "The gap of these bands, 0.58 eV, is well under HSE06's with spin–orbit coupling, 2.03, so a light band's mass is probably too light.", "The remaining notes are on the crystal's structure and ground state.", "In our tests on compounds of Rh, Ir, Pd, Pt or Au with oxygen or a halogen, so narrow a gap in r²SCAN was typically 45 to 65% narrower than HSE06's, which may itself be too wide."], "on_the_method": {"known_error": "These bands' gap is far from HSE06's, which our tests don't cover, and a light band's mass can then be off by a factor of two or more."}}, "run_times": {"this_property": ["r²SCAN single point with band energies, 6 runs (6 atoms, 243 k-points): from 5 s (bands at 1 k-point) to 12 s (bands at 320 k-points) on 4 vCPUs, summing to 54 s.", "BoltzTraP2, band interpolation and Boltzmann transport (6 atoms, 3 bands, 613 irreducible k-points): 8 s on 4 vCPUs (AMD EPYC).", "Together these used 4.1 vCPU-minutes."]}}